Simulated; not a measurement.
{"formula": "K2Ni(H2P2O7)2·2H2O", "space_group": "P-1", "property": "surface energy and band edges", "of": {"face": "(0 1 0)", "termination": "O, with H at 0.42 Å beneath it as cut"}, "method": {"name": "r²SCAN+U (U = 2.4 eV on Ni) on a slab", "program": "dft"}, "notes": ["The cut isn't flat, but goes round some atoms.", "With a U, the d or f electrons at a face may have several states, and no other was sought.", "The slab is bare and stoichiometric. A learned potential (PET-OMat) chose its cut and starting positions, from which r²SCAN+U relaxed it.", "The remaining notes are on the crystal's structure and ground state.", "In our tests on oxides of divalent Mn or Ni, the gap in r²SCAN with a U was mostly too narrow, by up to 1.8 eV.", "r²SCAN+U can choose the wrong magnetic order, or give one to a crystal that really has none."], "caution": "Some of these results are doubtful; see the notes after them.", "values": {"surface_energy_J_per_m2": null, "ionisation_energy_eV": null, "electron_affinity_eV": null}, "structure": {"cell": {"a": 6.833, "b": 7.327, "c": 7.521, "alpha": 80.52, "beta": 72.33, "gamma": 83.08}, "sites": [["K", "2i", 0.3889, 0.7633, 0.201], ["Ni", "1a", 0, 0, 0], ["H", "2i", 0.114, 0.3113, 0.7875], ["H", "2i", 0.1276, 0.1712, 0.6461], ["H", "2i", 0.2509, 0.4536, 0.0328], ["H", "2i", 0.4449, 0.2249, 0.4276], ["P", "2i", 0.1761, 0.2231, 0.2553], ["P", "2i", 0.252, 0.6884, 0.7402], ["O", "2i", 0.0485, 0.2062, 0.7699], ["O", "2i", 0.0655, 0.7339, 0.6463], ["O", "2i", 0.2046, 0.1052, 0.1023], ["O", "2i", 0.244, 0.8278, 0.8682], ["O", "2i", 0.243, 0.4887, 0.8326], ["O", "2i", 0.2631, 0.1411, 0.4143], ["O", "2i", 0.266, 0.4158, 0.1661], ["O", "2i", 0.4374, 0.71, 0.5581]], "relaxed_in": "r²SCAN+U (U = 2.4 eV on Ni)", "starting_structure": "a measured one from the Crystallography Open Database", "slab": {"atoms": 62, "thickness_A": 14.4, "surface_cell": {"a": 6.83, "b": 7.52, "gamma": 107.7}}}, "ground_state": {"method": "r²SCAN+U", "program": "dft", "energy_above_hull_meV_per_atom": 0, "magnetic_order": "ferromagnetic", "kind_of_order_is_decided_in_this_method": false}, "notes_on_the_results": {"notes": ["More than 3.5 Å below the face, neighbouring atoms move 0.5 Å against each other as the slab relaxes, so it may no longer be a piece of this crystal. So its figures are unreliable, and none is given as a value.", "The cut breaks 8.2 K–O (2.85 to 2.91 Å) bonds per nm², besides 4.1 H–O (1.50 Å) contacts and 4.1 H···O (1.78 Å) hydrogen bonds, for the two new faces together.", "The remaining notes are on the crystal's structure and ground state.", "The magnetic order is undecided, since the lowest states are too close to rank with confidence."], "on_the_method": {"known_error": "None applies, since it gives no value."}}, "run_times": {"this_property": ["The learned potential PET-OMat, first guess at the structure, which DFT may not use (31 atoms): 16 s on 4 vCPUs (AMD EPYC).", "The learned potential PET-OMat, screening and relaxations of candidate slabs, 4 runs: from 2.3 min (at most 96 atoms, 1 face) to 13 min (at most 96 atoms, 13 faces) on 16 vCPUs (Intel Xeon), summing to 24 min.", "r²SCAN+U relaxation in a fixed cell, 5 runs (9 k-points, spin-polarised, cell with vacuum): from 84 s (62 atoms, 10 steps) to 2.4 min (62 atoms, 17 steps) on 16 vCPUs (AMD EPYC), summing to 9.3 min.", "r²SCAN+U single point, 10 runs (spin-polarised): from 12 s (31 atoms, 36 k-points) to 59 s (93 atoms, 9 k-points, cell with vacuum) on 16 vCPUs (AMD EPYC), summing to 5.0 min.", "r²SCAN+U single point with band energies, 3 runs (spin-polarised): from 10 s (31 atoms, 3×3×3 k-mesh, bands at 1 k-point) to 2.1 min (93 atoms, 9 k-points, bands at 20 k-points, cell with vacuum) on 16 vCPUs (AMD EPYC), summing to 4.1 min.", "HSE06 single point with band energies (31 atoms, 3×3×3 k-mesh, bands at 6 k-points, spin-polarised): 77 s on 16 vCPUs (AMD EPYC).", "HSE06 single point, 2 runs (62 atoms, 4 k-points, spin-polarised, cell with vacuum): 1.8 to 1.9 min each on 16 vCPUs (AMD EPYC).", "Together these used 13 vCPU-hours.", "These runs were for 3 cuts of its faces together."]}}